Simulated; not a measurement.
{"formula": "C6H6N2O", "space_group": "P2_1/c", "property": "orbital make-up of the electronic states", "method": {"name": "r²SCAN+rVV10, with Löwdin's projections of the states", "program": "our DFT code", "known_error": "In our tests on 61 crystals, our DFT code and VASP agreed within 0.05 eV on a centre and 1 point on a share nine times in ten, but another choice of orbitals often changes a share by 10 to 60% of itself, and typically moves a centre by 0.1 eV, or by 0.3 for an early metal's d and 0.7 for a metal's p."}, "notes": ["Our DFT code projects the states on free atoms' orbitals, made orthogonal by Löwdin's method, and our own script averages over energy, so counts and shares are approximate.", "A shell's centre is the mean energy of the middle 80% of its filled states, over all its element's atoms, and its marks are the means around their 10% and 90% points. Its count includes its share of the bonds, so a formally empty shell has one too.", "What a shell has below the lowest energy that is counted, as in the 2s bands of N, O and F, is left out, so its count can be short.", "Energies are from the valence-band top, and states are counted down to −12 eV. A shell may have gaps between its marks, so its centre is a mean and needn't be a level. Weight in a distant band can pull a mark far out, and the centre too.", "The shares of the highest filled and the lowest empty state are means over any states that are degenerate with them. Those within 0.3 eV can differ, since a flatter band nearby can outweigh that state.", "The rest of the states lies in shells that aren't named, such as most elements' outer s, or in no orbital, as between the atoms.", "The remaining notes are on the crystal's structure and ground state.", "In a crystal of molecules, the gap in r²SCAN+rVV10 was typically 35 to 45% narrower than by G₀W₀ in our tests."], "structure": {"cell": {"a": 3.745, "b": 15.433, "c": 9.282, "beta": 97.02}, "sites": [["C", "4e", 0.0154, 0.008, 0.2802], ["C", "4e", 0.0376, 0.1608, 0.8077], ["C", "4e", 0.1541, 0.6419, 0.827], ["C", "4e", 0.1671, 0.0174, 0.8522], ["C", "4e", 0.1729, 0.5559, 0.8715], ["C", "4e", 0.3331, 0.7082, 0.9285], ["H", "4e", 0.0294, 0.0757, 0.3115], ["H", "4e", 0.0744, 0.2271, 0.8457], ["H", "4e", 0.295, 0.5307, 0.4266], ["H", "4e", 0.3102, 0.5416, 0.9781], ["H", "4e", 0.3906, 0.7061, 0.2637], ["H", "4e", 0.4606, 0.1698, 0.059], ["O", "4e", 0.4064, 0.6899, 0.059], ["N", "4e", 0.1981, 0.1001, 0.8955], ["N", "4e", 0.4086, 0.7149, 0.3728]], "relaxed_in": "r²SCAN+rVV10", "starting_structure": "a measured one from the Crystallography Open Database"}, "values": {"filled_shells": {"C 2p": {"electrons_per_atom": 2.7, "centre_eV": -4.69, "lower_mark_eV": -9.5, "upper_mark_eV": -0.8}, "H 1s": {"electrons_per_atom": 0.6, "centre_eV": -5.98, "lower_mark_eV": -9.9, "upper_mark_eV": -2.7}, "O 2p": {"electrons_per_atom": 4.7, "centre_eV": -2.31, "lower_mark_eV": -6.1, "upper_mark_eV": -0.1}, "N 2p": {"electrons_per_atom": 3.9, "centre_eV": -4.1, "lower_mark_eV": -9.3, "upper_mark_eV": -0.4}}, "shares_within_0.3_eV_of_the_valence_band_top_percent": {"O 2p": 49, "N 2p": 24, "C 2p": 19, "H 1s": 2, "the rest": 5}, "shares_within_0.3_eV_of_the_conduction_band_bottom_percent": {"C 2p": 74, "N 2p": 15, "O 2p": 6, "H 1s": 1, "the rest": 5}, "shares_of_the_highest_filled_state_percent": {"O 2p": 45, "N 2p": 34, "C 2p": 13, "H 1s": 2, "the rest": 6}, "shares_of_the_lowest_empty_state_percent": {"C 2p": 73, "N 2p": 14, "O 2p": 7, "the rest": 5}}, "ground_state": {"method": "r²SCAN+rVV10", "program": "our DFT code", "energy_above_hull_meV_per_atom": 178, "magnetic_order": "none"}, "run_times": {"this_property": ["Our DFT code, r²SCAN+rVV10 single point with density of states (60 atoms, 63 k-points, 360-point k-mesh for the density of states): 2.1 min on 16 vCPUs (Intel Xeon)."]}}